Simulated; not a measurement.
{"formula": "CuAlSe2", "space_group": "I-42d", "property": "relaxed structure and ground state", "method": {"name": "r²SCAN", "program": "VASP 6.6.1", "in_general": "The crystal is relaxed with density functional theory in VASP, a plane-wave PAW code, using r²SCAN, a meta-GGA functional, with spin. DFT starts from a learned potential's guess (PET-MAD or PET-OMat) where that lies near the starting structure, and from the starting structure too where the guess goes far. A few collinear magnetic orders are tried wherever a moment survives, and the relaxation keeps the starting symmetry unless such an order lowers it. All this is at 0 K, for perfectly ordered crystals, without zero-point energy, spin–orbit coupling, a Hubbard U or long-range dispersion forces. VASP gives the energies, forces and stresses, and our own optimiser moves the atoms and the cell, with the stress corrected for the finite cutoff."}, "structure": {"cell": {"a": 5.59, "c": 11.039}, "sites": [["Cu", "4a", 0, 0, 0], ["Al", "4b", 0, 0, 0.5], ["Se", "8d", 0.2527, 0.25, 0.125]], "relaxed_in": "r²SCAN", "starting_structure": "a measured one from the Crystallography Open Database", "before_relaxation": {"space_group": "I-42d", "cell": {"a": 5.617, "c": 10.922}, "sites": [["Cu", "4a", 0, 0, 0], ["Al", "4b", 0, 0, 0.5], ["Se", "8d", 0.26, 0.25, 0.125]]}}, "values": {"volume_Å3_per_atom": 21.56, "density_g_per_cm3": 4.78, "formation_energy_eV_per_atom": -0.757, "cohesive_energy_eV_per_atom": 3.9, "band_gap_eV": 1.51, "least_direct_gap_eV": 1.51, "magnetic_order": "none"}, "measured": ["Measured at an unlisted temperature: a = 5.617 Å and c = 10.922 Å (Hahn et al., Zeitschrift für anorganische und allgemeine Chemie 271, 153, 1953; COD 1542202). The relaxed volume is 0.1% larger. In the measured cell, the relaxed fractional coordinates put every atom within 0.05 Å of its measured place."], "notes_on_the_results": {"notes": ["Relaxed CuAlSe₂: space group I-42d, 8 atoms in the primitive cell, 21.56 Å³ per atom, 4.78 g/cm³", "Neighbours: Cu has 4 Se at 2.42 Å [CuSe₄ tetrahedron]. Al has 4 Se at 2.40 Å [AlSe₄ tetrahedron]. Se has 2 Al at 2.40 Å and 2 Cu at 2.42 Å. The shortest Cu–Cu distance is 3.93 Å, Cu–Al 3.93 Å and Al–Al 3.93 Å.", "Formation energy: −0.757 eV per atom, from fcc Cu (space group Fm-3m), fcc Al (space group Fm-3m) and trigonal Se (space group P3_121).", "Magnetism: no moments survive from a start with parallel spins.", "Band gap (r²SCAN): 1.51 eV, direct, at Γ."]}, "run_times": {"this_calculation": ["VASP, r²SCAN single point, 2 runs (8 atoms): 2.1 min (147 k-points) and 3.3 min (32 k-points, spin-polarised, light settings) on 4 vCPUs (Intel Xeon).", "The learned potential PET-OMat, finite-difference Hessian to precondition DFT's relaxation (8 atoms): 8 s on 4 vCPUs (AMD EPYC).", "VASP, r²SCAN relaxation (8 atoms, 32 k-points, 3 steps): 4.4 min on 4 vCPUs (Intel Xeon).", "VASP, r²SCAN single point with band energies (8 atoms, 75 k-points, bands at 49 k-points): 3.9 min on 4 vCPUs (Intel Xeon).", "Together these used 55 vCPU-minutes."]}}